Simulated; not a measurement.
{"formula": "MgIn2GeN4", "space_group": "I-42m", "property": "band gap under pressure", "method": {"name": "r²SCAN, from cells of slightly less and more volume with the shape and atoms relaxed, at 0 K", "program": "dft", "known_error": "In our tests of r²SCAN on nine mostly stiff crystals without moments, the gap's dE/d ln V was on average 1.0 eV from the measured one and its dE/dP 7 meV per GPa, though a soft crystal's error per GPa can be many times that."}, "notes": ["The remaining notes are on the crystal's structure and ground state.", "The gap in r²SCAN is typically 20 to 30% too narrow, by our tests."], "structure": {"cell": {"a": 4.838, "c": 9.295}, "sites": [["Mg", "2a", 0, 0, 0], ["In", "4d", 0, 0.5, 0.25], ["Ge", "2b", 0, 0, 0.5], ["N", "8i", 0.2295, 0.2295, 0.3891]], "relaxed_in": "r²SCAN", "starting_structure": "a calculated one from the Alexandria database"}, "values": {"gap_slope_with_pressure_meV_per_GPa": 29.6, "gap_slope_with_log_volume_eV": -4.42, "least_direct_gap_slope_with_log_volume_eV": -4.42, "hydrostatic_bulk_modulus_GPa": 149}, "ground_state": {"method": "r²SCAN", "program": "dft", "energy_above_hull_meV_per_atom": 40, "band_gap_eV": 1.24, "magnetic_order": "none"}, "notes_on_the_results": {"notes": ["With 2% less and more volume (steps of 0.02 in ln V), and the shape and atoms relaxed, the pressure changes by +3.11 and −2.85 GPa, which is a bulk modulus of 149 GPa. Each 1% of volume changes a by 0.31% and c by 0.37%.", "The r²SCAN gap changes by +88 meV when squeezed and by −89 meV when stretched, so dE/d ln V is −4.42 eV and dE/dP is 29.6 meV per GPa.", "The gap stays direct, so the least direct gap has nearly the same slope."]}, "run_times": {"this_property": ["r²SCAN relaxation in a fixed cell, 7 runs (8 atoms, 400 k-points): from 10 s to 22 s (both of those: 2 steps) on 4 vCPUs, summing to 1.9 min.", "r²SCAN single point with band energies, 3 runs (8 atoms, bands at 39 k-points): from 9 s (75 k-points) to 10 s (5×5×5 k-mesh) on 4 vCPUs (AMD EPYC), summing to 28 s.", "Together these used 9.7 vCPU-minutes."]}}